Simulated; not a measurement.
{"formula": "C16H18O4", "space_group": "P-1", "property": "electric field gradients and quadrupole couplings", "method": {"name": "r²SCAN+rVV10", "program": "dft", "known_error": "In our tests on 74 crystals, 83 quadrupole couplings of various elements lay typically 10% from the measured ones, and within 25% four times in five, though small ones can be far off."}, "notes": ["The gradients are for atoms at rest. Vzz is the tensor's principal value of largest size. A coupling is the size of eQVzz/h, for the isotope's tabulated quadrupole moment Q (Stone, IAEA, INDC(NDS)-0833, 2021). A site's number counts its element's sites in the structure's order.", "Our tests had no ²H. Where water or a CH₃, NH₃ or NH₄ group turns, a measured coupling is an average, and can be far smaller.", "The remaining notes are on the crystal's structure and ground state.", "In a crystal of molecules, the gap in r²SCAN+rVV10 was typically 35 to 45% narrower than by G₀W₀ in our tests."], "caution": "Some of these results are doubtful; see the notes after them.", "structure": {"cell": {"a": 6.629, "b": 8.529, "c": 11.268, "alpha": 101.67, "beta": 98.83, "gamma": 103.72}, "sites": [["C", "2i", -0.0009, 0.0911, 0.3506], ["C", "2i", 0.0553, 0.037, 0.2245], ["C", "2i", 0.0669, 0.7506, 0.1382], ["C", "2i", 0.0709, 0.1273, 0.8631], ["C", "2i", 0.1513, 0.7535, 0.2744], ["C", "2i", 0.1944, 0.2255, 0.4291], ["C", "2i", 0.2353, 0.3137, 0.24], ["C", "2i", 0.2615, 0.8134, 0.0888], ["C", "2i", 0.2916, 0.0494, 0.2648], ["C", "2i", 0.299, 0.604, 0.6949], ["C", "2i", 0.315, 0.9224, 0.3422], ["C", "2i", 0.344, 0.2376, 0.3373], ["C", "2i", 0.3701, 0.3882, 0.1574], ["C", "2i", 0.3786, 0.9958, 0.1498], ["C", "2i", 0.414, 0.5025, 0.7656], ["C", "2i", 0.4266, 0.6697, 0.6072], ["H", "2i", 0.0208, 0.3749, 0.9164], ["H", "2i", 0.0162, 0.7329, 0.3199], ["H", "2i", 0.11, 0.1095, 0.9561], ["H", "2i", 0.1565, 0.3427, 0.4612], ["H", "2i", 0.141, 0.5303, 0.6418], ["H", "2i", 0.1754, 0.4105, 0.2904], ["H", "2i", 0.2192, 0.177, 0.8351], ["H", "2i", 0.2234, 0.6524, 0.2795], ["H", "2i", 0.2565, 0.1868, 0.5105], ["H", "2i", 0.2802, 0.7084, 0.7632], ["H", "2i", 0.2925, 0.9593, 0.4362], ["H", "2i", 0.2878, 0.4618, 0.1091], ["H", "2i", 0.3176, 0.4547, 0.8274], ["H", "2i", 0.3546, 0.0654, 0.08], ["H", "2i", 0.3974, 0.2928, 0.0866], ["H", "2i", 0.432, 0.3957, 0.6996], ["H", "2i", 0.4763, 0.9105, 0.3497], ["H", "2i", 0.4512, 0.9925, 0.8273], ["O", "2i", 0.0528, 0.1762, 0.17], ["O", "2i", 0.1673, 0.9613, 0.6203], ["O", "2i", 0.3258, 0.7272, 0.0121], ["O", "2i", 0.3535, 0.6444, 0.4968]], "relaxed_in": "r²SCAN+rVV10", "starting_structure": "a measured one from the Crystallography Open Database"}, "values": {"sites": {"C1": {"Vzz_1e21_V_per_m2": 5.51, "asymmetry": 0.09}, "C2": {"Vzz_1e21_V_per_m2": 3.66, "asymmetry": 0.13}, "C3": {"Vzz_1e21_V_per_m2": 0.6, "asymmetry": 0.94}, "C4": {"Vzz_1e21_V_per_m2": -0.98, "asymmetry": 0.66}, "C5": {"Vzz_1e21_V_per_m2": -1.02, "asymmetry": 0.82}, "C6": {"Vzz_1e21_V_per_m2": -0.82, "asymmetry": 0.8}, "C7": {"Vzz_1e21_V_per_m2": 3.96, "asymmetry": 0.33}, "C8": {"Vzz_1e21_V_per_m2": 5.43, "asymmetry": 0.14}, "C9": {"Vzz_1e21_V_per_m2": 0.92, "asymmetry": 0.64}, "C10": {"Vzz_1e21_V_per_m2": -0.76, "asymmetry": 0.35}, "C11": {"Vzz_1e21_V_per_m2": -1.32, "asymmetry": 0.85}, "C12": {"Vzz_1e21_V_per_m2": 0.6, "asymmetry": 0.8}, "C13": {"Vzz_1e21_V_per_m2": -0.86, "asymmetry": 0.49}, "C14": {"Vzz_1e21_V_per_m2": -0.6, "asymmetry": 0.93}, "C15": {"Vzz_1e21_V_per_m2": 0.98, "asymmetry": 0.8}, "C16": {"Vzz_1e21_V_per_m2": 5.27, "asymmetry": 0.16}, "H1": {"Vzz_1e21_V_per_m2": 2.71, "asymmetry": 0.01, "isotope": "2H", "quadrupole_coupling_size_MHz": 0.187, "highest_NQR_line_MHz": 0.141}, "H2": {"Vzz_1e21_V_per_m2": 2.73, "asymmetry": 0.01, "isotope": "2H", "quadrupole_coupling_size_MHz": 0.189, "highest_NQR_line_MHz": 0.142}, "H3": {"Vzz_1e21_V_per_m2": 2.74, "asymmetry": 0.01, "isotope": "2H", "quadrupole_coupling_size_MHz": 0.189, "highest_NQR_line_MHz": 0.142}, "H4": {"Vzz_1e21_V_per_m2": 2.72, "asymmetry": 0.02, "isotope": "2H", "quadrupole_coupling_size_MHz": 0.188, "highest_NQR_line_MHz": 0.142}, "H5": {"Vzz_1e21_V_per_m2": 2.73, "asymmetry": 0.01, "isotope": "2H", "quadrupole_coupling_size_MHz": 0.189, "highest_NQR_line_MHz": 0.142}, "H6": {"Vzz_1e21_V_per_m2": 2.59, "asymmetry": 0.03, "isotope": "2H", "quadrupole_coupling_size_MHz": 0.179, "highest_NQR_line_MHz": 0.136}, "H7": {"Vzz_1e21_V_per_m2": 2.71, "asymmetry": 0.03, "isotope": "2H", "quadrupole_coupling_size_MHz": 0.187, "highest_NQR_line_MHz": 0.142}, "H8": {"Vzz_1e21_V_per_m2": 2.85, "asymmetry": 0.01, "isotope": "2H", "quadrupole_coupling_size_MHz": 0.197, "highest_NQR_line_MHz": 0.148}, "H9": {"Vzz_1e21_V_per_m2": 2.75, "asymmetry": 0.02, "isotope": "2H", "quadrupole_coupling_size_MHz": 0.19, "highest_NQR_line_MHz": 0.143}, "H10": {"Vzz_1e21_V_per_m2": 2.66, "asymmetry": 0.01, "isotope": "2H", "quadrupole_coupling_size_MHz": 0.184, "highest_NQR_line_MHz": 0.138}, "H11": {"Vzz_1e21_V_per_m2": 2.74, "asymmetry": 0.02, "isotope": "2H", "quadrupole_coupling_size_MHz": 0.19, "highest_NQR_line_MHz": 0.143}, "H12": {"Vzz_1e21_V_per_m2": 2.72, "asymmetry": 0.01, "isotope": "2H", "quadrupole_coupling_size_MHz": 0.188, "highest_NQR_line_MHz": 0.141}, "H13": {"Vzz_1e21_V_per_m2": 2.8, "asymmetry": 0.03, "isotope": "2H", "quadrupole_coupling_size_MHz": 0.193, "highest_NQR_line_MHz": 0.146}, "H14": {"Vzz_1e21_V_per_m2": 2.78, "asymmetry": 0.03, "isotope": "2H", "quadrupole_coupling_size_MHz": 0.192, "highest_NQR_line_MHz": 0.146}, "H15": {"Vzz_1e21_V_per_m2": 2.77, "asymmetry": 0.01, "isotope": "2H", "quadrupole_coupling_size_MHz": 0.191, "highest_NQR_line_MHz": 0.144}, "H16": {"Vzz_1e21_V_per_m2": 2.68, "asymmetry": 0.03, "isotope": "2H", "quadrupole_coupling_size_MHz": 0.185, "highest_NQR_line_MHz": 0.14}, "H17": {"Vzz_1e21_V_per_m2": 2.72, "asymmetry": 0.01, "isotope": "2H", "quadrupole_coupling_size_MHz": 0.188, "highest_NQR_line_MHz": 0.141}, "H18": {"Vzz_1e21_V_per_m2": 2.73, "asymmetry": 0.03, "isotope": "2H", "quadrupole_coupling_size_MHz": 0.189, "highest_NQR_line_MHz": 0.143}, "O1": {"Vzz_1e21_V_per_m2": -18.5, "asymmetry": 0.86, "Vzz_axis": "at 86° to its shortest bond (to C)", "isotope": "17O", "quadrupole_coupling_size_MHz": 11.5, "highest_NQR_line_MHz": 3.1}, "O2": {"Vzz_1e21_V_per_m2": -17.1, "asymmetry": 0.35, "Vzz_axis": "at 90° to its shortest bond (to C)", "isotope": "17O", "quadrupole_coupling_size_MHz": 10.6, "highest_NQR_line_MHz": 3.11}, "O3": {"Vzz_1e21_V_per_m2": -17.5, "asymmetry": 0.31, "Vzz_axis": "at 90° to its shortest bond (to C)", "isotope": "17O", "quadrupole_coupling_size_MHz": 10.8, "highest_NQR_line_MHz": 3.19}, "O4": {"Vzz_1e21_V_per_m2": -18.1, "asymmetry": 0.33, "Vzz_axis": "at 89° to its shortest bond (to C)", "isotope": "17O", "quadrupole_coupling_size_MHz": 11.2, "highest_NQR_line_MHz": 3.29}}}, "ground_state": {"method": "r²SCAN+rVV10", "program": "dft", "energy_above_hull_meV_per_atom": 186, "magnetic_order": "none"}, "notes_on_the_results": {"notes": ["By Löwdin's projections, O1's p orbital along the axis of Vzz holds 1.88 electrons, and the two across it 1.42 each on average; O3's p orbital along the axis of Vzz holds 1.85 electrons, and the two across it 1.44 each on average; O4's p orbital along the axis of Vzz holds 1.86 electrons, and the two across it 1.44 each on average. These counts move charge from anions to cations, so they compare only between sites with like neighbours, and to about 0.03 electron. In our tests such counts followed large changes of a gradient, but not always those of about 10%.", "Where the asymmetry is near 1, Vzz's sign and axis say little."]}, "run_times": {"this_property": ["r²SCAN+rVV10 single point with electric field gradients (76 atoms, 72 k-points): 14 s on 16 vCPUs (AMD EPYC).", "r²SCAN+rVV10 single point (76 atoms, 72 k-points): 85 s on 16 vCPUs (Intel Xeon).", "Together these used 26 vCPU-minutes."]}}